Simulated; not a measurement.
{"material": "amorphous SiO₂/largely crystalline HfO₂ with an oxide layer of 50% B and 50% V", "family": "dipole layers between amorphous silica and largely crystalline hafnia", "design": {"dopant": "B", "codopant": "V", "share": 50}, "added_cations_1e14_per_cm2": {"B": 3.63, "V": 3.63}, "method": "Learned potentials made this structure. NEP89 quenched the two films, and PET-MAD relaxed them, and then, with every mass set to 25 u, melted the middle of the stack at 5000 K, held it at 3200 K for 4.5 ps, cooled it to 1400 K in 9 ps and then to 100 K, and relaxed it. r²SCAN at 500 eV (PAW, Γ point, dipole correction) then relaxed it for up to 12 steps, towards 0.12 eV/Å. Atoms tagged 0 stayed where the potentials put them, and those tagged 2 moved as one body. The undoped stacks' and crystalline oxides' values were calculated beforehand in the DFT code, with the same PAW files. A threshold shift is the vacuum step of a blank, which is the same stack with a layer of HfO₂, less this stack's.", "check_against_measurements": "This method missed its check: for six elements, differences between mean shifts were 0.32 V off, where 0.25 was allowed and predicting no change gives 0.44. That supports a large change's direction, and not its size. The other quantities are unchecked. No measured shift was compared for B. No measured shift was compared for V.", "limits": "There is no silicon channel, gate metal or fixed charge, and the layer was put at the interface by hand. The potentials have no explicit long-range electrostatics. PET-MAD's energies favour large dipoles more than r²SCAN's do, so it probably exaggerates differences between layers. The slab's free faces can set its gap. The melt's height is fixed by an assumed volume for each oxide, which the added thickness mostly repeats.", "note": "This is one small glass. Its step scatters from glass to glass by 0.6 to 1.2 V, depending on the layer, so only the mean of many is a prediction. A state's shares are as the DFT code divides it among the atoms, and another division would give other shares.", "zero_of_the_shifts": "The blank only adds HfO₂ to HfO₂, which should shift nothing, yet its vacuum step lies 0.26 ± 0.05 V from that of the stack with no layer, for an unknown cause. So the zero of these shifts is unsure by about that much, and those from the blank were mostly more negative than the measured ones. This layer's mean shift is negative from the blank and positive from the stack with no layer, so the calculation doesn't show which way it moves a threshold.", "threshold_shift_of_all_cells_V": {"mean": -0.164, "standard_error": 0.074, "cells": 119, "mean_from_the_stack_with_no_layer": 0.111}, "r2SCAN": {"vacuum_step_hafnia_less_silica_eV": -0.678, "slab_gap_eV": 1.796, "highest_filled_state_shares": {"O": 0.95, "Si": 0.0, "Hf": 0.05, "B": 0.0, "V": 0.0}, "lowest_empty_state_shares": {"O": 0.24, "Si": 0.0, "Hf": 0.03, "B": 0.0, "V": 0.73}, "threshold_shift_V": -0.056, "largest_force_left_eV_per_angstrom": 0.11, "dopants": {"B": {"effective_coordination_number": 3.19, "oxygen_bond_angstrom": 1.397, "share_of_its_oxygens_on_Si": 0.38, "share_of_its_oxygens_on_Hf": 0.46}, "V": {"effective_coordination_number": 4.13, "oxygen_bond_angstrom": 1.738, "share_of_its_oxygens_on_Si": 0.25, "share_of_its_oxygens_on_Hf": 0.62}}, "Si_O_Si_bridges": 42, "oxygens_on_one_Si": 12, "O_O_bonds": 0}, "structure_from_the_learned_potentials": {"cell_angstrom": [10.5, 10.5, 29.0], "elements": "O O Si O O O O O O O Si O O O Si Si O O Si Si O O Si Si O O Si O Si Si O Si Si Si Si Si O Si Si O Si O Si O O O O O Si O O O O O O Si O O O O O O O Si O O Si O O O O O O Hf Hf Hf O O O Hf O O O O O Hf O O O Hf Hf Hf O O O Hf O O O O O Hf O O O O O O O Hf O O O O Hf O Hf O O Hf Hf O O O Hf O O O O O Hf O Hf Hf Hf Hf O Hf O O O Hf O Hf B B O O O B O O O O B O V O O O O V O O O V V O", "tags": "101000101101001011110110100000111000111111111010111100001000001000010111221122212111221111121222212112122121221211111212211122222221111211122221111111111111111111111111", "positions_angstrom": [[8.774, 9.18, 9.839], [10.096, 2.97, 5.991], [1.424, 9.595, 11.102], [10.276, 7.886, 8.114], [8.275, 9.634, 7.47], [0.673, 5.413, 7.232], [8.803, 5.913, 9.961], [6.567, 9.819, 5.325], [0.888, 6.149, 9.654], [2.59, 10.356, 11.917], [7.968, 6.648, 6.34], [6.655, 6.292, 13.076], [10.433, 0.871, 7.535], [6.603, 4.826, 8.332], [3.512, 7.56, 10.77], [10.237, 1.318, 5.98], [4.789, 4.531, 12.529], [7.744, 3.612, 10.24], [9.252, 3.045, 9.891], [5.118, 8.861, 16.588], [8.426, 7.992, 5.484], [4.192, 1.475, 10.974], [6.188, 7.153, 11.799], [3.906, 7.888, 7.89], [4.979, 9.894, 15.322], [9.047, 0.356, 5.356], [1.273, 0.52, 8.366], [5.052, 3.951, 6.51], [8.095, 9.594, 5.858], [8.754, 8.41, 8.422], [6.353, 6.133, 10.542], [5.778, 5.098, 13.697], [3.362, 2.29, 9.844], [2.573, 0.771, 5.826], [4.541, 2.48, 6.961], [5.128, 10.182, 5.991], [2.025, 8.07, 11.199], [4.058, 0.488, 12.261], [9.104, 10.448, 10.824], [7.769, 0.199, 11.724], [7.356, 5.14, 9.741], [3.512, 5.975, 10.487], [3.465, 4.815, 11.606], [2.966, 3.594, 10.712], [6.588, 8.25, 16.593], [2.347, 10.496, 7.262], [10.353, 3.572, 17.656], [4.578, 6.407, 7.741], [10.244, 5.536, 10.628], [0.617, 4.664, 14.606], [10.344, 6.16, 12.143], [10.298, 3.908, 10.814], [7.896, 7.128, 7.909], [5.435, 1.147, 6.673], [3.135, 2.264, 6.165], [9.962, 4.317, 6.953], [9.38, 1.431, 10.119], [4.354, 2.448, 8.567], [2.32, 7.533, 7.651], [6.473, 6.124, 5.982], [8.878, 5.3, 6.229], [1.109, 0.936, 5.145], [4.031, 8.364, 9.444], [0.96, 6.769, 8.126], [9.624, 3.639, 8.4], [4.681, 8.892, 6.876], [5.628, 5.337, 7.133], [1.948, 1.764, 9.206], [3.78, 10.468, 5.067], [10.44, 9.978, 11.67], [3.905, 0.923, 13.825], [1.205, 9.879, 9.504], [5.687, 5.667, 21.923], [6.942, 2.165, 23.504], [5.619, 5.778, 19.743], [5.963, 2.432, 19.779], [8.41, 5.669, 22.109], [5.688, 2.166, 21.922], [5.65, 0.416, 23.879], [3.186, 3.715, 17.935], [5.648, 7.422, 23.878], [4.94, 9.689, 18.061], [1.653, 0.514, 20.001], [5.103, 5.697, 15.091], [0.395, 3.918, 23.871], [9.526, 7.418, 22.397], [3.904, 7.81, 16.704], [1.691, 7.247, 20.034], [6.895, 7.418, 19.568], [3.228, 0.398, 18.66], [1.098, 1.118, 16.116], [6.944, 9.164, 23.504], [6.994, 0.587, 20.312], [3.162, 2.168, 22.118], [5.691, 9.163, 21.921], [9.525, 3.918, 22.396], [0.396, 0.417, 23.871], [10.008, 8.622, 18.1], [8.412, 9.167, 22.11], [4.729, 3.946, 20.356], [4.447, 7.572, 20.115], [4.274, 7.42, 22.409], [4.058, 5.516, 18.426], [8.092, 7.416, 23.927], [2.837, 3.918, 23.931], [1.824, 4.044, 19.422], [5.649, 3.92, 23.879], [9.881, 3.88, 20.304], [8.089, 3.918, 23.923], [1.687, 9.166, 23.504], [8.861, 5.717, 18.481], [0.395, 7.417, 23.871], [5.066, 3.626, 16.714], [9.838, 1.312, 18.363], [8.118, 7.603, 17.724], [5.462, 10.184, 12.18], [0.668, 2.363, 19.679], [0.438, 5.662, 21.915], [7.66, 9.566, 18.494], [1.688, 5.665, 23.503], [6.944, 5.668, 23.504], [2.155, 9.169, 18.321], [4.443, 0.249, 20.299], [4.412, 2.14, 18.536], [9.525, 0.418, 22.398], [3.16, 9.17, 22.118], [2.836, 0.418, 23.933], [3.161, 5.669, 22.117], [0.435, 2.166, 21.916], [8.091, 0.416, 23.926], [4.276, 0.418, 22.41], [9.566, 0.075, 20.32], [0.438, 7.931, 16.378], [0.628, 9.001, 19.805], [5.915, 9.191, 19.84], [4.277, 3.92, 22.407], [9.181, 7.266, 16.065], [2.972, 7.254, 18.419], [0.656, 9.802, 15.724], [0.437, 9.163, 21.916], [8.408, 2.167, 22.11], [1.689, 2.167, 23.503], [2.834, 7.418, 23.932], [0.184, 5.721, 19.647], [3.999, 0.324, 15.084], [1.515, 3.717, 15.181], [7.537, 1.918, 18.351], [2.355, 4.083, 16.176], [1.905, 1.897, 17.909], [7.734, 4.887, 18.177], [7.036, 4.258, 19.328], [7.068, 8.487, 11.745], [1.404, 2.457, 14.709], [9.51, 1.825, 15.859], [6.734, 9.81, 11.898], [4.637, 7.647, 11.937], [0.963, 5.918, 13.49], [9.744, 7.408, 20.335], [7.86, 4.003, 16.989], [3.14, 0.639, 16.109], [2.405, 5.334, 12.739], [9.069, 2.642, 17.227], [6.716, 4.031, 14.517], [6.659, 5.801, 17.58], [1.164, 7.27, 14.411], [6.13, 4.68, 16.13], [8.312, 0.467, 19.15], [1.268, 6.47, 17.656]]}, "structure_after_r2SCAN": {"cell_angstrom": [10.5, 10.5, 29.0], "elements": "O O Si O O O O O O O Si O O O Si Si O O Si Si O O Si Si O O Si O Si Si O Si Si Si Si Si O Si Si O Si O Si O O O O O Si O O O O O O Si O O O O O O O Si O O Si O O O O O O Hf Hf Hf O O O Hf O O O O O Hf O O O Hf Hf Hf O O O Hf O O O O O Hf O O O O O O O Hf O O O O Hf O Hf O O Hf Hf O O O Hf O O O O O Hf O Hf Hf Hf Hf O Hf O O O Hf O Hf B B O O O B O O O O B O V O O O O V O O O V V O", "tags": "101000101101001011110110100000111000111111111010111100001000001000010111221122212111221111121222212112122121221211111212211122222221111211122221111111111111111111111111", "positions_angstrom": [[8.722, 9.172, 9.845], [10.096, 2.97, 5.991], [1.36, 9.602, 11.058], [10.276, 7.886, 8.114], [8.275, 9.634, 7.47], [0.673, 5.413, 7.232], [8.79, 5.915, 9.894], [6.567, 9.819, 5.325], [0.88, 6.133, 9.639], [2.564, 10.381, 11.768], [7.968, 6.648, 6.34], [6.49, 6.2, 13.057], [10.433, 0.871, 7.535], [6.603, 4.826, 8.332], [3.467, 7.624, 10.731], [10.237, 1.318, 5.98], [4.711, 4.456, 12.169], [7.717, 3.643, 10.25], [9.213, 3.052, 9.887], [4.443, 8.398, 16.192], [8.426, 7.992, 5.484], [4.113, 1.644, 11.031], [6.125, 7.165, 11.82], [3.906, 7.888, 7.89], [4.312, 9.519, 15.009], [9.047, 0.356, 5.356], [1.273, 0.52, 8.366], [5.052, 3.951, 6.51], [8.095, 9.594, 5.858], [8.754, 8.41, 8.422], [6.363, 6.217, 10.513], [5.574, 4.937, 13.451], [3.315, 2.337, 9.806], [2.573, 0.771, 5.826], [4.541, 2.48, 6.961], [5.128, 10.182, 5.991], [1.968, 8.086, 11.17], [3.977, 0.55, 12.222], [9.045, 10.458, 10.818], [7.707, 0.212, 11.708], [7.333, 5.168, 9.739], [3.466, 6.066, 10.34], [3.346, 4.864, 11.395], [2.793, 3.699, 10.471], [5.915, 7.78, 16.177], [2.347, 10.496, 7.262], [9.813, 3.117, 17.126], [4.578, 6.407, 7.741], [10.211, 5.526, 10.571], [0.366, 4.502, 14.284], [10.254, 6.209, 12.054], [10.264, 3.908, 10.808], [7.896, 7.128, 7.909], [5.435, 1.147, 6.673], [3.135, 2.264, 6.165], [9.962, 4.317, 6.953], [9.32, 1.437, 10.107], [4.354, 2.448, 8.567], [2.32, 7.533, 7.651], [6.473, 6.124, 5.982], [8.878, 5.3, 6.229], [1.109, 0.936, 5.145], [4.012, 8.438, 9.42], [0.96, 6.769, 8.126], [9.624, 3.639, 8.4], [4.681, 8.892, 6.876], [5.628, 5.337, 7.133], [1.93, 1.742, 9.198], [3.78, 10.468, 5.067], [10.392, 9.996, 11.653], [3.671, 0.932, 13.771], [1.129, 9.862, 9.467], [4.997, 5.271, 21.491], [6.252, 1.769, 23.073], [4.99, 5.42, 19.344], [5.392, 2.051, 19.378], [7.72, 5.273, 21.678], [4.998, 1.77, 21.491], [4.96, 0.02, 23.448], [2.665, 3.298, 17.718], [4.958, 7.026, 23.447], [4.246, 9.208, 17.666], [0.978, 0.079, 19.591], [4.651, 5.361, 14.756], [-0.295, 3.522, 23.439], [8.836, 7.022, 21.966], [3.212, 7.371, 16.275], [1.074, 6.908, 19.681], [6.259, 7.062, 19.179], [2.575, -0.028, 18.248], [0.425, 0.9, 15.832], [6.254, 8.768, 23.073], [6.345, 0.182, 19.847], [2.472, 1.772, 21.687], [5.0, 8.767, 21.489], [8.835, 3.522, 21.965], [-0.294, 0.021, 23.44], [9.302, 8.365, 17.764], [7.722, 8.771, 21.679], [4.044, 3.539, 19.865], [3.798, 7.168, 19.717], [3.584, 7.024, 21.977], [3.441, 5.167, 18.034], [7.402, 7.02, 23.496], [2.147, 3.522, 23.499], [1.178, 3.668, 19.088], [4.959, 3.524, 23.448], [9.212, 3.471, 19.846], [7.399, 3.522, 23.491], [0.997, 8.77, 23.073], [8.263, 5.347, 18.097], [-0.295, 7.022, 23.44], [4.528, 3.24, 16.398], [9.251, 0.885, 17.848], [7.497, 7.238, 17.312], [5.389, 10.26, 12.15], [0.009, 1.976, 19.284], [-0.252, 5.266, 21.483], [6.942, 9.215, 17.981], [0.998, 5.269, 23.071], [6.254, 5.272, 23.072], [1.447, 8.764, 17.837], [3.743, -0.219, 19.888], [3.868, 1.655, 18.153], [8.835, 0.022, 21.967], [2.47, 8.774, 21.687], [2.146, 0.022, 23.502], [2.471, 5.273, 21.685], [-0.255, 1.77, 21.485], [7.401, 0.02, 23.494], [3.586, 0.022, 21.978], [8.893, -0.262, 19.884], [-0.14, 7.743, 16.119], [-0.017, 8.632, 19.419], [5.264, 8.824, 19.427], [3.586, 3.524, 21.976], [8.645, 6.993, 15.708], [2.33, 6.862, 18.045], [-0.011, 9.602, 15.405], [-0.253, 8.767, 21.485], [7.718, 1.771, 21.679], [0.999, 1.771, 23.071], [2.144, 7.022, 23.5], [-0.424, 5.349, 19.248], [3.478, 0.099, 14.882], [1.071, 3.444, 14.916], [6.945, 1.541, 17.935], [1.898, 3.72, 15.941], [1.328, 1.556, 17.623], [7.15, 4.506, 17.867], [6.448, 3.879, 19.008], [6.992, 8.509, 11.872], [0.808, 2.215, 14.426], [8.79, 1.477, 15.372], [6.664, 9.844, 11.925], [4.569, 7.66, 11.913], [0.86, 5.835, 13.355], [9.094, 7.026, 19.907], [7.267, 3.651, 16.671], [2.511, 0.333, 15.825], [2.339, 5.347, 12.585], [8.443, 2.264, 16.769], [6.383, 3.788, 14.258], [6.038, 5.419, 17.273], [0.959, 7.14, 14.341], [5.579, 4.322, 15.842], [7.695, 0.062, 18.652], [0.574, 6.129, 17.35]]}, "run_times": ["melt and quench of 2 cells with the learned potential PET-MAD, 64 runs (168 atoms): 3,073 to 8,856 s each on 4 vCPUs (AMD EPYC, Intel Xeon).", "r²SCAN relaxation, 128 runs (168 atoms): 133 to 904 s each on 16 vCPUs (AMD EPYC, Intel Xeon).", "HSE06 single point, 4 runs (168 atoms): 426 to 1,150 s each on 16 vCPUs (AMD EPYC, Intel Xeon)."]}